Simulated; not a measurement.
{"formula": "Tl4CaBr6", "space_group": "R-3c", "property": "relaxed structure and formation energy", "method": {"name": "r²SCAN+rVV10", "program": "our DFT code"}, "notes": ["A learned potential took the relaxation's first steps, and DFT finished it. No distortion of lower symmetry was looked for, except any that an order of spins or orbitals brings, so the crystal may be unstable against one.", "The values with spin–orbit coupling rest on a further run, with no atom moved. All the others leave it out. In our tests on six compounds, our DFT code and VASP differed by 0.01 eV per atom on average in the coupling's effect on the formation energy.", "The hull is built from a list of measured and predicted phases of these elements, in the same method. Most of those were relaxed by a learned potential and then loosely by DFT, which in a few left the potential's cell as it was.", "Without spin–orbit coupling, which lowers free atoms of Tl, Pb, Bi and Po, the cohesive energy is too high.", "A label such as Tl1 counts that element's sites, in the structure's order.", "The formation energy is relative to hcp Tl, fcc Ca and solid Br₂.", "Our list of phases has no other structure of this formula, so none was compared.", "Without spin–orbit coupling, the gap in r²SCAN+rVV10 of a halide of Tl or Pb is typically about 10% too narrow.", "With spin–orbit coupling a gap in r²SCAN+rVV10 is usually too narrow, so it needn't be nearer the real one than the gap without."], "values": {"formation_energy_eV_per_atom": -1.31, "energy_above_hull_meV_per_atom": 22, "cohesive_energy_eV_per_atom": 3.18, "band_gap_eV": 3.33, "gap_is_direct": false, "least_direct_gap_eV": 3.5, "density_g_per_cm3": 6.01, "volume_Å3_per_atom": 33.6, "magnetic_order": "none", "formation_energy_with_spin_orbit_eV_per_atom": -1.244, "band_gap_with_spin_orbit_eV": 2.98, "least_direct_gap_with_spin_orbit_eV": 3.2, "dimensions_of_bonding": 3, "is_polar": false, "nearest_neighbours_Å": {"Ca–Br": 2.87, "Tl–Br": 3.28}, "neighbours": {"Tl1": "6 Br at 3.28 Å [distorted TlBr₆ trigonal prism]", "Tl2": "8 Br at 3.40 to 3.54 Å", "Ca": "6 Br at 2.87 Å [CaBr₆ octahedron]", "Br": "1 Ca at 2.87 Å and 5 Tl at 3.28 to 3.54 Å"}, "shortest_distances_of_other_pairs_Å": {"Tl–Ca": 3.96}, "lowest_mixture_of_other_formulas": [{"formula": "TlBr", "space_group": "Pm-3m", "share_of_atoms": 0.545, "formation_energy_eV_per_atom": -0.954, "structure_is_from": "the Materials Project"}, {"formula": "TlCaBr3", "space_group": "Cmcm", "share_of_atoms": 0.455, "formation_energy_eV_per_atom": -1.785, "structure_is_from": "the Materials Project"}], "energy_above_that_mixture_meV_per_atom": 22}, "structure": {"cell": {"a": 12.717, "c": 15.834}, "sites": [["Tl", "6a", 0, 0, 0.25], ["Tl", "18e", 0.3805, 0, 0.25], ["Ca", "6b", 0, 0, 0], ["Br", "36f", 0.0341, 0.1989, 0.3949]], "relaxed_in": "r²SCAN+rVV10", "before_relaxation": {"source": "a calculated one from the Alexandria database", "space_group": "R-3c", "cell": {"a": 13.048, "c": 16.117}, "sites": [["Tl", "6a", 0, 0, 0.25], ["Tl", "18e", 0.3773, 0, 0.25], ["Ca", "6b", 0, 0, 0], ["Br", "36f", 0.0333, 0.196, 0.3959]]}}, "notes_on_the_results": {"notes": ["Through its 6 Br, Tl1 shares faces with 2 Ca, edges with 9 Tl, and corners with 6 Tl (Tl–Br–Tl 163°). Through its 8 Br, Tl2 shares faces with 4 Tl and 2 Ca, edges with 7 Tl, and corners with 6 Tl and 2 Ca. Through its 6 Br, Ca shares faces with 8 Tl, and corners with 6 Tl.", "The relaxed crystal is itself among the listed phases, one from Alexandria.", "No moments survive from a start with parallel spins.", "The band gap is indirect, from a point near k = (0, 0.04, 1.41) to Γ. The least direct gap lies at the zone-boundary point k = (0, 0.5, 1). Here k is in the reciprocal axes of the conventional cell."], "on_the_method": {"known_error": "On compounds with a large volume per atom in our tests, it missed measured formation enthalpies by 0.06 eV per atom and volumes by 1.7% on average. Its competing phases and elements may have used any of our builds. Put on one zero, their energies agreed within 0.13 meV per atom in nine of ten, but about one magnetic run in fifty ended in another state."}}, "run_times": {"relaxation_and_ground_state": ["The learned potential PET-MAD, first guess at the structure, which DFT may not use (22 atoms): 11 s on 4 vCPUs (AMD EPYC).", "Our DFT code, r²SCAN+rVV10 single point (22 atoms, 3×3×3 k-mesh, spin-polarised): 14 s on 16 vCPUs (Intel Xeon).", "Our DFT code, r²SCAN+rVV10 single point (22 atoms, 3×3×3 k-mesh): 34 s on 4 vCPUs (Intel Xeon).", "Our DFT code, r²SCAN+rVV10 relaxation, 2 runs (22 atoms): 12 s (54 k-points, 2 steps) and 14 s (3×3×3 k-mesh, 5 steps) on 16 vCPUs (Intel Xeon).", "Our DFT code, r²SCAN+rVV10 single point with band energies, 3 runs (22 atoms, 3×3×3 k-mesh): from 17 s (bands at 24 k-points) to 28 s (bands at 31 k-points) on 16 vCPUs (Intel Xeon), summing to 64 s.", "Our DFT code, r²SCAN+rVV10+SOC single point with band energies, 2 runs (22 atoms, 3×3×3 k-mesh): 26 s (with a search for the band edges over many further k-points) and 30 s (bands at 10 k-points) on 16 vCPUs (Intel Xeon).", "Together these used 46 vCPU-minutes."]}}